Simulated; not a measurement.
{"formula": "LiYbO2", "space_group": "I4_1/amd", "property": "a calculation that gave no result", "of": {"calculation": "a search for hops corrected in HSE06", "settings": {"ion": "Li", "by": "interstitial", "directions": 1}}, "method": {"name": "a search for hops corrected in HSE06, for the crystal as relaxed in r²SCAN", "program": "dft"}, "notes": ["The remaining notes are on the crystal's structure and ground state.", "A real form can lie above another if it is made at high pressure or temperature. DFT can also misrank two forms, as r²SCAN puts rutile above anatase, and hcp Co above bcc.", "r²SCAN binds trivalent Yb too weakly, by about 0.6 eV for each Yb atom beyond its usual error, and divalent YbCl₂ by 0.4, in our tests against measurement. It also puts Yb's filled 4f levels too high, which narrows the gap of a compound of divalent Yb or closes it.", "The ground state's two gaps alone don't show whether spin–orbit coupling has inverted the bands.", "Beside the open 4f shell of trivalent Ce, Eu or Yb, the gap in r²SCAN usually opens at the 4f levels, and was 4 to 8 times too narrow in our tests on five oxides.", "With spin–orbit coupling a gap in r²SCAN is usually too narrow, unless the bands are inverted, so it needn't be nearer the real one than the gap without.", "r²SCAN can choose the wrong magnetic order, or give one to a crystal that really has none."], "caution": "The crystal's structure or ground state is in some doubt; see the notes after the results.", "structure": {"origin_choice": 2, "cell": {"a": 4.371, "c": 10.03}, "sites": [["Li", "4a", 0, 0.75, 0.125], ["Yb", "4b", 0, 0.25, 0.375], ["O", "8e", 0, 0.25, 0.1498]], "relaxed_in": "r²SCAN", "starting_structure": "a calculated one from the Materials Project"}, "ground_state": {"method": "r²SCAN", "program": "dft", "energy_above_hull_meV_per_atom": 14, "magnetic_order": "ferromagnetic", "kind_of_order_is_decided_in_this_method": false}, "notes_on_the_results": {"notes": ["No barrier is given for interstitial Li, since a calculation for HSE06's correction of the interstitial couldn't be completed. The search ran in the learned potential PET-OMat, in a supercell of 128 atoms that repeats every 12.4 Å, with the crystal's lattice held. The interstitial and its saddles were then relaxed again in a cell of 256 atoms (13.3 Å), whose energies are given. The potential has no notion of charge. The interstitial is at (0.00, 0.57, 0.02), with 4 O at 1.89 to 2.03 Å, 4 Yb at 2.80 Å, 1 Li at 2.06 Å and 1 more Li at 2.50 Å. Energies are counted from the interstitial's lowest form. The lowest hops are one in which 2 atoms move together, by 2.02 and 1.31 Å, with its saddle at 0.17 eV; one of 2.76 Å along a, at 0.23 eV. Of 3 candidate hops, 2 were followed to a saddle. As the potential relaxes them, without DFT, the hops that it followed to a saddle cross the crystal in all three directions at 0.17 eV. That figure doesn't count as a value. As the potential relaxes it, a form of the interstitial has equivalent places 0.7 Å apart, which the search counts as one. No saddle was sought for the step between them, so if the path needs that step, the barrier may be higher. Every barrier, place, length and energy so far, but the perfect crystal's, comes from structures that the learned potential relaxed and DFT didn't. r²SCAN by the DFT code ran first, and put the saddle that seems to limit the path at 0.22 eV, with no correction for the cell's size. That isn't HSE06's value. In DFT, the interstitial is made by adding Li⁺, against a uniform background charge, so no polaron goes with it. In the supercell the potential has 0.18 eV for the saddle that limits its own easiest path, and on the same structures, with no atom moved, a second potential, MACE-MPA-0, has 0.27 eV.", "The remaining notes are on the crystal's structure and ground state.", "The crystal lies 14 meV per atom above another structure of this formula, one built by analogy with a form of LiDyO₂, in space group Pnma.", "The magnetic order is undecided, since no other order was obtained on this structure.", "A distortion to a lower symmetry strains the crystal by up to 0.3% and shifts atoms by up to 0.06 Å, which is averaged out in the structure that is given."]}, "run_times": {"this_calculation": ["HSE06 single point (32 atoms, 8 k-points, spin-polarised): 23 min on 16 vCPUs (Intel Xeon).", "r²SCAN single point (32 atoms, 8 k-points, spin-polarised): 26 s on 4 vCPUs (Intel Xeon).", "r²SCAN single point, 4 runs (129 atoms, 4 k-points, spin-polarised, charged cell): 94 s to 3.4 min each on 16 vCPUs (Intel Xeon), summing to 10 min.", "The learned potential PET-OMat, relaxations and nudged elastic bands for an interstitial's hops, then single points of the smaller cell in MACE-MPA-0 (129 atoms, at least 2 paths, minima and saddles relaxed again with 257 atoms): 6.6 min on 16 vCPUs (AMD EPYC).", "The learned potential PET-OMat, finite-difference Hessian to precondition DFT's steps, 2 runs (129 atoms): 75 to 78 s each on 4 vCPUs (AMD EPYC).", "HSE06 single point, with its SCF unconverged, 4 runs (129 atoms, 4 k-points, spin-polarised, charged cell): 46 min to 2.5 h each on 32 vCPUs (Intel Xeon), summing to 6.0 h.", "Together these used 204 vCPU-hours."]}}